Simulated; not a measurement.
{"subject": "Diffusion of Pd along the Σ5 (210)[001] symmetric tilt boundary of Mo (bcc)", "series": ["Solutes and the host's own atoms diffusing along the Σ5 (210)[001] symmetric tilt boundary of Mo (bcc), in which the moving element changes", "Diffusion of Pd along grain boundaries of Mo (bcc), in which the boundary changes", "Diffusion of Pd along the Σ5 (210)[001] symmetric tilt boundary of metals, in which the host changes"], "method": "Plane-wave PAW r²SCAN, at a cutoff of 450 eV, with no spin–orbit coupling, zero-point energy, tunnelling or entropy. The periodic cell has 146 sites and one defect, 7.0 Å from its images. Its size is fixed, as are the atoms at its second boundary, 13.1 Å away. The perfect crystal's cell has 128 sites, and meshes that are about as dense. A learned potential proposed the defect's forms and the hops between them, some of several atoms at once, within about 4.5 Å of the boundary. An optimiser of ours then relaxed on r²SCAN's forces the forms that might be lowest, and the forms and saddles of the lowest routes, aiming at 0.03 eV/Å, on 4 k-points and with a Gaussian smearing of 0.25 eV. Those runs had no spin. It passed by those of the host's hops that the potential, corrected by the case's DFT results, put about 0.3 eV or more under their route's top. For some lesser hop it found only a path that stays under the route's top, and no saddle. Hops in which atoms pass from site to site in a ring round the cell were left out. Each relaxed hop was traced from end to end, in steps that move no atom by more than about 1 Å, so a short one may have no points but its ends and its top. No frequencies were calculated. Each energy is a single point on 24 k-points, with a search for lower electronic states, extrapolated from a smearing of 0.15 eV. There the program solves a few k-points and interpolates to the rest, and the search's trials take a coarser mesh. The other methods are such single points on r²SCAN's deciding structures, on 24 k-points, scaled to their own volume of Mo: PBEsol (360 eV, lengths × 0.9932) and RPBE (360 eV, lengths × 1.008). Lengths, charges and moments are r²SCAN's. A route is a chain of hops that carries Pd on without end, at least partly along the named direction, and its migration barrier is its highest point over that defect's lowest form. A guest and its vacancy or extra atom travel together, within about half the cell's width, so routes on which they part are left out. Each activation energy counts from the lowest state in its own cell, so where the boundary binds the mover it can have a higher one than the crystal and still carry more. An activation energy adds the cost of forming that defect from the lowest state of Pd in the same cell, with the host's atoms taken from or given to the perfect crystal.", "known_errors": "In random cases without a gap, a second search, twice as hard and on another potential, changed the easiest direction's value by 0.03 eV on average (2% of the mean value), and by over 0.1 eV in 4 of 32, and the other direction's by 0.02 eV on average (1% of the mean value), and by over 0.1 eV in 3 of 32. In tests, mostly of metals' grain boundaries, a new search in a cell of about twice the area changed the easiest direction's value by 0.15 eV on average (8% of the mean value), and by over 0.1 eV in 7 of 12, and the other direction's by 0.13 eV on average (6% of the mean value), and by over 0.1 eV in 3 of 11. One ordered boundary or interface at 0 K isn't a real one, which is more disordered and has many routes.", "lab_check": "This sort missed its lab check, of activation energies in metals. Differences between guests in one metal were off by 0.41 eV, or 148% of their measured size. Differences between metals' self-diffusion were off by 0.50 eV, or 54% of their measured size. Most guests' measurements are of the triple product, which includes segregation, and were compared with the route's top over the guest in the perfect crystal. The median of three of our higher-energy boundaries stood for a polycrystal. Each was taken in its easiest direction, though a real polycrystal needs the harder ones too.", "clean_boundary": {"method": "r²SCAN", "crystal": "bcc", "sigma": 5, "disorientation_deg": 36.87, "energy_J_m2": 2.16, "excess_volume_A": 0.24, "work_of_separation_J_m2": 4.6, "roomiest_hole_radius_A": 2.07, "roomiest_hole_radius_in_the_bulk_A": 1.76, "repeat_in_coincidence_cells": 4, "found_by": "A search of 8,089 trials on interatomic potentials, ranked by the learned PET-MAD, varied the grains' slide, the boundary's number of atoms and its repeat, at the crystal's composition. r²SCAN relaxed the lowest candidates, and this is the lowest of those that ended soundly, or the simplest that ties with it. Another form lies within 3% of its energy."}, "doubts": ["Some of these results are doubtful; see the notes after them."], "in_the_perfect_crystal": [{"defect": "Pd on a site", "searched": {"PET-MAD": {"starts": 5, "forms": 1}, "r²SCAN": {"forms": 1}}, "forms": [{"form": "A", "Pd": {"neighbours_A": {"Mo": [2.77, 2.77, 2.78, 2.78, 2.78, 2.78, 2.78, 2.78, 3.1, 3.1, 3.1, 3.1, 3.1, 3.11]}, "next_atom_beyond_those_A": 4.45, "Voronoi_volume_A3": 16.1, "from_the_nearest_Mo_site_A": 0.0, "Bader_charge_e": -0.88}, "over_the_lowest_form_eV": {"r²SCAN": 0.0}}], "lowest_form_over_the_lowest_state_of_Pd_here_eV": {"r²SCAN": 0.0, "PBEsol": 0.0, "RPBE": 0.0}}, {"defect": "Pd in place of Mo, with one Mo vacancy", "searched": {"PET-MAD": {"starts": 25, "forms": 6, "paths": 13}, "r²SCAN": {"forms": 2, "paths": 2, "further_tops_looked_at": 1}}, "forms": [{"form": "A", "Pd": {"neighbours_A": {"Mo": [2.73, 2.73, 2.73, 2.81, 2.81, 2.81, 2.88, 3.0, 3.0, 3.0, 3.21, 3.21, 3.21]}, "next_atom_beyond_those_A": 4.31, "Voronoi_volume_A3": 17.6, "from_the_nearest_Mo_site_A": 0.16, "Bader_charge_e": -0.83}, "emptiest_Mo_site_before_it_was_emptied": {"neighbours_A": {"Mo": [2.73, 2.73, 2.73, 2.73, 2.73, 2.73, 2.73, 2.73, 3.15, 3.15, 3.15, 3.15, 3.15, 3.15]}, "next_atom_beyond_those_A": 4.46, "Voronoi_volume_A3": 15.6}, "nearest_atom_to_that_site_now_A": 2.57, "Pd_to_that_A": 2.57, "over_the_lowest_form_eV": {"r²SCAN": 0.0}}, {"form": "B", "Pd": {"neighbours_A": {"Mo": [2.78, 2.78, 2.78, 2.78, 2.78, 2.78, 2.79, 2.79, 3.09, 3.09, 3.09, 3.1, 3.12, 3.12]}, "next_atom_beyond_those_A": 4.44, "Voronoi_volume_A3": 16.1, "from_the_nearest_Mo_site_A": 0.02, "Bader_charge_e": -0.87}, "emptiest_Mo_site_before_it_was_emptied": {"neighbours_A": {"Mo": [2.73, 2.73, 2.73, 2.73, 2.73, 2.73, 2.73, 2.73, 3.15, 3.15, 3.15, 3.15, 3.15, 3.15]}, "next_atom_beyond_those_A": 4.46, "Voronoi_volume_A3": 15.6}, "nearest_atom_to_that_site_now_A": 2.69, "Pd_to_that_A": 4.44, "over_the_lowest_form_eV": {"r²SCAN": 0.53}}], "lowest_form_over_the_lowest_state_of_Pd_here_eV": {"r²SCAN": 2.55, "PBEsol": 2.49, "RPBE": 2.28}, "main_hops": [{"hop": 1, "between_forms": ["A", "A"], "atoms_that_move_A": [["Pd", 2.41]], "Pd_at_the_top": {"neighbours_A": {"Mo": [2.68, 2.68, 2.68, 2.68, 2.68, 2.68]}, "next_atom_beyond_those_A": 3.35, "Voronoi_volume_A3": 19.4, "Bader_charge_e": -0.68}, "top_over_its_two_ends_eV": {"r²SCAN": [0.77, 0.77]}, "top_over_the_lowest_form_eV": {"r²SCAN": 0.77}}, {"hop": 2, "between_forms": ["A", "B"], "atoms_that_move_A": [["Mo", 2.68]], "Mo_at_the_top": {"neighbours_A": {"Mo": [2.66, 2.66, 2.66, 2.68, 2.69, 2.74]}, "next_atom_beyond_those_A": 3.18, "Voronoi_volume_A3": 18.8, "Bader_charge_e": 0.15}, "top_over_its_two_ends_eV": {"r²SCAN": [1.39, 0.86]}, "top_over_the_lowest_form_eV": {"r²SCAN": 1.39}}], "lowest_route_in_any_direction": {"hops_in_a_repeat": 7, "repeat_A": 2.74, "highest_hop": 2, "migration_barrier_eV": {"r²SCAN": 1.39, "PBEsol": 1.25, "RPBE": 1.19}}}, {"defect": "Pd as an interstitial, or on a site beside an interstitial Mo atom", "not_calculated": "The learned potential put this defect's forms, and any routes that it found, over 1 eV above another's."}], "at_the_boundary": [{"defect": "Pd on a site", "searched": {"PET-MAD": {"starts": 43, "forms": 27}, "r²SCAN": {"forms": 5}}, "forms": [{"form": "A", "Pd": {"height_A": 1.03, "neighbours_A": {"Mo": [2.87, 2.87, 2.89, 2.91, 2.91, 2.95, 3.0, 3.02, 3.07, 3.07, 3.1, 3.15, 3.18]}, "next_atom_beyond_those_A": 3.59, "Voronoi_volume_A3": 18.4, "from_the_nearest_Mo_site_A": 0.38, "Bader_charge_e": -0.77}, "over_the_lowest_form_eV": {"r²SCAN": 0.0}}, {"form": "B", "Pd": {"height_A": 1.03, "neighbours_A": {"Mo": [2.86, 2.87, 2.9, 2.9, 2.92, 2.94, 3.01, 3.01, 3.07, 3.08, 3.09, 3.16, 3.17]}, "next_atom_beyond_those_A": 3.59, "Voronoi_volume_A3": 18.4, "from_the_nearest_Mo_site_A": 0.41, "Bader_charge_e": -0.77}, "over_the_lowest_form_eV": {"r²SCAN": 0.03}}, {"form": "C", "Pd": {"height_A": 0.46, "neighbours_A": {"Mo": [2.55, 2.59, 2.6, 2.68, 2.69, 2.76, 2.76, 2.82, 2.87, 3.02]}, "next_atom_beyond_those_A": 3.6, "Voronoi_volume_A3": 15.6, "from_the_nearest_Mo_site_A": 0.56, "Bader_charge_e": -0.97}, "over_the_lowest_form_eV": {"r²SCAN": 0.07}}], "lowest_form_over_the_lowest_state_of_Pd_here_eV": {"r²SCAN": 0.0, "PBEsol": 0.0, "RPBE": 0.0}}, {"defect": "Pd in place of Mo, with one Mo vacancy", "searched": {"PET-MAD": {"starts": 329, "forms": 363, "paths": 672}, "r²SCAN": {"forms": 52, "paths": 28, "further_tops_looked_at": 17}}, "forms": [{"form": "A", "Pd": {"height_A": 1.08, "neighbours_A": {"Mo": [2.6, 2.62, 2.69, 2.72, 2.77, 2.8, 2.86, 2.89, 2.97, 3.07, 3.22, 3.28]}, "next_atom_beyond_those_A": 4.12, "Voronoi_volume_A3": 16.4, "from_the_nearest_Mo_site_A": 0.31, "Bader_charge_e": -0.99}, "emptiest_Mo_site_before_it_was_emptied": {"height_A": 0.29, "neighbours_A": {"Mo": [2.51, 2.57, 2.59, 2.64, 2.72, 2.76, 2.78, 2.94, 3.03]}, "next_atom_beyond_those_A": 3.26, "Voronoi_volume_A3": 15.8}, "nearest_atom_to_that_site_now_A": 1.51, "Pd_to_that_A": 3.25, "host_atoms_well_off_their_sites": 3, "over_the_lowest_form_eV": {"r²SCAN": 0.0}}, {"form": "B", "Pd": {"height_A": 1.07, "neighbours_A": {"Mo": [2.61, 2.63, 2.69, 2.73, 2.77, 2.8, 2.85, 2.89, 2.96, 3.07, 3.22, 3.3]}, "next_atom_beyond_those_A": 4.13, "Voronoi_volume_A3": 16.4, "from_the_nearest_Mo_site_A": 0.35, "Bader_charge_e": -1.0}, "emptiest_Mo_site_before_it_was_emptied": {"height_A": 0.29, "neighbours_A": {"Mo": [2.51, 2.57, 2.59, 2.64, 2.72, 2.76, 2.78, 2.94, 3.03]}, "next_atom_beyond_those_A": 3.26, "Voronoi_volume_A3": 15.8}, "nearest_atom_to_that_site_now_A": 1.51, "Pd_to_that_A": 3.28, "host_atoms_well_off_their_sites": 2, "over_the_lowest_form_eV": {"r²SCAN": 0.01}}, {"form": "C", "Pd": {"height_A": 0.22, "neighbours_A": {"Mo": [2.56, 2.67, 2.68, 2.86, 2.86, 2.88, 2.89, 2.97, 3.18, 3.23, 3.24]}, "next_atom_beyond_those_A": 3.44, "Voronoi_volume_A3": 18.0, "from_the_nearest_Mo_site_A": 0.84, "Bader_charge_e": -0.82}, "emptiest_Mo_site_before_it_was_emptied": {"height_A": 0.29, "neighbours_A": {"Mo": [2.51, 2.57, 2.59, 2.64, 2.72, 2.76, 2.78, 2.94, 3.03]}, "next_atom_beyond_those_A": 3.26, "Voronoi_volume_A3": 15.8}, "nearest_atom_to_that_site_now_A": 1.76, "Pd_to_that_A": 1.76, "host_atoms_well_off_their_sites": 1, "over_the_lowest_form_eV": {"r²SCAN": 0.05}}, {"form": "D", "Pd": {"height_A": 1.21, "neighbours_A": {"Mo": [2.76, 2.76, 2.76, 2.8, 2.83, 2.97, 2.99, 3.0, 3.02, 3.07, 3.1, 3.12, 3.36, 3.46]}, "next_atom_beyond_those_A": 4.15, "Voronoi_volume_A3": 17.6, "from_the_nearest_Mo_site_A": 0.28, "Bader_charge_e": -0.79}, "emptiest_Mo_site_before_it_was_emptied": {"height_A": 0.29, "neighbours_A": {"Mo": [2.51, 2.57, 2.59, 2.64, 2.72, 2.76, 2.78, 2.94, 3.03]}, "next_atom_beyond_those_A": 3.26, "Voronoi_volume_A3": 15.8}, "nearest_atom_to_that_site_now_A": 1.68, "Pd_to_that_A": 3.33, "host_atoms_well_off_their_sites": 2, "over_the_lowest_form_eV": {"r²SCAN": 0.37}}, {"form": "E", "Pd": {"height_A": 3.2, "neighbours_A": {"Mo": [2.66, 2.67, 2.7, 2.71, 2.76, 2.79, 2.8, 2.84, 2.91, 3.01, 3.06, 3.15]}, "next_atom_beyond_those_A": 4.04, "Voronoi_volume_A3": 15.9, "from_the_nearest_Mo_site_A": 0.18, "Bader_charge_e": -0.98}, "emptiest_Mo_site_before_it_was_emptied": {"height_A": 0.29, "neighbours_A": {"Mo": [2.51, 2.57, 2.59, 2.64, 2.72, 2.76, 2.78, 2.94, 3.03]}, "next_atom_beyond_those_A": 3.26, "Voronoi_volume_A3": 15.8}, "nearest_atom_to_that_site_now_A": 1.41, "Pd_to_that_A": 4.78, "host_atoms_well_off_their_sites": 3, "over_the_lowest_form_eV": {"r²SCAN": 0.88}}, {"form": "F", "Pd": {"height_A": 2.48, "neighbours_A": {"Mo": [2.63, 2.64, 2.7, 2.71, 2.8, 2.91, 2.94, 2.96, 2.99, 3.0, 3.09, 3.17]}, "next_atom_beyond_those_A": 4.21, "Voronoi_volume_A3": 17.3, "from_the_nearest_Mo_site_A": 0.15, "Bader_charge_e": -0.89}, "emptiest_Mo_site_before_it_was_emptied": {"height_A": 3.04, "neighbours_A": {"Mo": [2.64, 2.65, 2.7, 2.72, 2.72, 2.73, 2.74, 2.74]}, "next_atom_beyond_those_A": 3.12, "Voronoi_volume_A3": 15.6}, "nearest_atom_to_that_site_now_A": 2.58, "Pd_to_that_A": 2.58, "over_the_lowest_form_eV": {"r²SCAN": 2.35}}, {"form": "G", "Pd": {"height_A": 0.39, "neighbours_A": {"Mo": [2.53, 2.59, 2.6, 2.73, 2.74, 2.74, 2.75, 2.91, 2.91, 3.09]}, "next_atom_beyond_those_A": 3.47, "Voronoi_volume_A3": 16.1, "from_the_nearest_Mo_site_A": 0.42, "Bader_charge_e": -0.97}, "emptiest_Mo_site_before_it_was_emptied": {"height_A": 1.41, "neighbours_A": {"Mo": [2.7, 2.77, 2.8, 2.8, 2.84, 2.9, 3.04, 3.09, 3.15, 3.26, 3.27, 3.29, 3.3, 3.33, 3.34]}, "next_atom_beyond_those_A": 4.37, "Voronoi_volume_A3": 18.1}, "nearest_atom_to_that_site_now_A": 2.63, "Pd_to_that_A": 3.63, "over_the_lowest_form_eV": {"r²SCAN": 2.49}}], "main_hops": [{"hop": 1, "between_forms": ["one that isn't listed", "one that isn't listed"], "atoms_that_move_A": [["Mo", 2.18], ["Mo", 1.25]], "Mo_at_the_top": {"height_A": 0.34, "neighbours_A": {"Mo": [2.57, 2.57, 2.6, 2.61, 2.72, 2.93, 3.05], "Pd": [3.19]}, "next_atom_beyond_those_A": 3.5, "Voronoi_volume_A3": 19.6, "Bader_charge_e": 0.05}, "top_over_the_lowest_form_eV": {"r²SCAN": 2.73}}, {"hop": 2, "between_forms": ["G", "D"], "atoms_that_move_A": [["Pd", 3.71], ["Mo", 1.35]], "Pd_at_the_top": {"height_A": 0.16, "neighbours_A": {"Mo": [2.57, 2.57, 2.61, 2.61, 2.67, 2.85, 2.93, 3.16]}, "next_atom_beyond_those_A": 3.24, "Voronoi_volume_A3": 18.5, "Bader_charge_e": -0.86}, "top_over_its_two_ends_eV": {"r²SCAN": [0.29, 2.41]}, "top_over_the_lowest_form_eV": {"r²SCAN": 2.78}}, {"hop": 3, "between_forms": ["one that isn't listed", "one that isn't listed"], "atoms_that_move_A": [["Mo", 2.47], ["Mo", 0.91], ["Mo", 0.85], ["Mo", 0.82]], "Mo_at_the_top": {"height_A": 1.16, "neighbours_A": {"Mo": [2.47, 2.71, 2.75, 2.84, 2.86, 2.96, 3.01, 3.1], "Pd": [2.67]}, "next_atom_beyond_those_A": 3.41, "Voronoi_volume_A3": 19.1, "Bader_charge_e": 0.09}, "top_over_the_lowest_form_eV": {"r²SCAN": 2.79}}, {"hop": 4, "between_forms": ["E", "F"], "atoms_that_move_A": [["Pd", 2.7], ["Mo", 2.4], ["Mo", 1.41]], "Pd_at_the_top": {"height_A": 2.62, "neighbours_A": {"Mo": [2.64, 2.64, 2.67, 2.69, 2.7, 2.71, 2.94]}, "next_atom_beyond_those_A": 3.26, "Voronoi_volume_A3": 18.4, "Bader_charge_e": -0.77}, "top_over_its_two_ends_eV": {"r²SCAN": [1.92, 0.45]}, "top_over_the_lowest_form_eV": {"r²SCAN": 2.8}}], "lowest_route_along_[001]": {"hops_in_a_repeat": 28, "repeat_A": {"[001]": 12.6, "[1-20]": 0.0}, "highest_hop": 4, "migration_barrier_eV": {"r²SCAN": 2.8, "PBEsol": 2.74, "RPBE": 2.53}}, "lowest_route_along_[1-20]": {"highest_hop": 3, "migration_barrier_eV": {"r²SCAN": 2.79, "PBEsol": 2.99, "RPBE": 2.63}}}, {"defect": "Pd as an interstitial, or on a site beside an interstitial Mo atom", "searched": {"PET-MAD": {"starts": 340, "forms": 146, "paths": 1285}, "r²SCAN": {"forms": 15, "paths": 10, "further_tops_looked_at": 9}}, "forms": [{"form": "A", "Pd": {"height_A": 0.0, "neighbours_A": {"Mo": [2.36, 2.36, 2.63, 2.63, 2.81, 2.81, 2.88, 2.89, 2.93, 2.93]}, "next_atom_beyond_those_A": 3.82, "Voronoi_volume_A3": 14.8, "from_the_nearest_Mo_site_A": 1.75, "Bader_charge_e": -1.07}, "over_the_lowest_form_eV": {"r²SCAN": 0.0}}, {"form": "B", "Pd": {"height_A": 0.0, "neighbours_A": {"Mo": [2.36, 2.36, 2.63, 2.63, 2.81, 2.82, 2.89, 2.89, 2.92, 2.93]}, "next_atom_beyond_those_A": 3.81, "Voronoi_volume_A3": 14.9, "from_the_nearest_Mo_site_A": 1.69, "Bader_charge_e": -1.07}, "over_the_lowest_form_eV": {"r²SCAN": 0.09}}, {"form": "C", "Pd": {"height_A": 0.0, "neighbours_A": {"Mo": [2.36, 2.36, 2.63, 2.63, 2.81, 2.81, 2.88, 2.89, 2.92, 2.93]}, "next_atom_beyond_those_A": 3.81, "Voronoi_volume_A3": 14.9, "from_the_nearest_Mo_site_A": 1.68, "Bader_charge_e": -1.07}, "over_the_lowest_form_eV": {"r²SCAN": 0.09}}, {"form": "D", "Pd": {"height_A": 0.24, "neighbours_A": {"Mo": [2.37, 2.45, 2.45, 2.62, 2.72, 2.77]}, "next_atom_beyond_those_A": 3.15, "Voronoi_volume_A3": 15.8, "from_the_nearest_Mo_site_A": 1.79, "Bader_charge_e": -0.92}, "over_the_lowest_form_eV": {"r²SCAN": 0.42}}, {"form": "E", "Pd": {"height_A": 0.61, "neighbours_A": {"Mo": [2.53, 2.58, 2.61, 2.61, 2.64, 2.65, 2.65, 2.65, 2.82, 3.03]}, "next_atom_beyond_those_A": 3.43, "Voronoi_volume_A3": 14.3, "from_the_nearest_Mo_site_A": 0.65, "Bader_charge_e": -1.07}, "Mo_atom_farthest_off_a_site": {"height_A": 0.03, "neighbours_A": {"Mo": [2.29, 2.5, 2.51, 2.72, 2.94], "Pd": [2.53]}, "next_atom_beyond_those_A": 3.09, "Voronoi_volume_A3": 15.6, "from_the_nearest_Mo_site_A": 1.65}, "Pd_to_that_A": 2.53, "host_atoms_well_off_their_sites": 1, "over_the_lowest_form_eV": {"r²SCAN": 0.51}}, {"form": "F", "Pd": {"height_A": 1.19, "neighbours_A": {"Mo": [2.64, 2.64, 2.69, 2.72, 2.73, 2.86, 2.87, 2.89, 2.92, 3.05, 3.06, 3.15, 3.26]}, "next_atom_beyond_those_A": 3.94, "Voronoi_volume_A3": 16.0, "from_the_nearest_Mo_site_A": 0.19, "Bader_charge_e": -0.92}, "Mo_atom_farthest_off_a_site": {"height_A": 0.07, "neighbours_A": {"Mo": [2.3, 2.35]}, "next_atom_beyond_those_A": 2.59, "Voronoi_volume_A3": 14.8, "from_the_nearest_Mo_site_A": 1.59}, "Pd_to_that_A": 2.72, "host_atoms_well_off_their_sites": 1, "over_the_lowest_form_eV": {"r²SCAN": 0.8}}, {"form": "G", "Pd": {"height_A": 1.19, "neighbours_A": {"Mo": [2.64, 2.64, 2.69, 2.72, 2.73, 2.87, 2.87, 2.9, 2.92, 3.05, 3.06, 3.12, 3.26]}, "next_atom_beyond_those_A": 3.94, "Voronoi_volume_A3": 15.9, "from_the_nearest_Mo_site_A": 0.19, "Bader_charge_e": -0.92}, "Mo_atom_farthest_off_a_site": {"height_A": 0.08, "neighbours_A": {"Mo": [2.3, 2.35]}, "next_atom_beyond_those_A": 2.6, "Voronoi_volume_A3": 14.8, "from_the_nearest_Mo_site_A": 1.6}, "Pd_to_that_A": 2.72, "host_atoms_well_off_their_sites": 1, "over_the_lowest_form_eV": {"r²SCAN": 0.8}}], "main_hops": [{"hop": 1, "between_forms": ["D", "C"], "atoms_that_move_A": [["Pd", 0.84]], "Pd_at_the_top": {"height_A": 0.24, "neighbours_A": {"Mo": [2.37, 2.45, 2.45, 2.62, 2.72, 2.77]}, "next_atom_beyond_those_A": 3.15, "Voronoi_volume_A3": 15.8, "Bader_charge_e": -0.92}, "top": "Its higher end, as no barrier was found between the two.", "top_over_its_two_ends_eV": {"r²SCAN": [0.0, 0.33]}, "top_over_the_lowest_form_eV": {"r²SCAN": 0.42}}, {"hop": 2, "between_forms": ["B", "C"], "atoms_that_move_A": [["Pd", 1.59], ["Mo", 1.13], ["Mo", 1.04], ["Mo", 1.03], ["Mo", 0.91], ["Mo", 0.9]], "Pd_at_the_top": {"height_A": 0.21, "neighbours_A": {"Mo": [2.36, 2.41, 2.53, 2.59, 2.71, 2.82]}, "next_atom_beyond_those_A": 3.06, "Voronoi_volume_A3": 15.8, "Bader_charge_e": -0.93}, "top_over_its_two_ends_eV": {"r²SCAN": [0.35, 0.35]}, "top_over_the_lowest_form_eV": {"r²SCAN": 0.44}}, {"hop": 3, "between_forms": ["A", "C"], "atoms_that_move_A": [["Pd", 3.15]], "Pd_at_the_top": {"height_A": 0.21, "neighbours_A": {"Mo": [2.36, 2.41, 2.54, 2.58, 2.71, 2.83]}, "next_atom_beyond_those_A": 3.11, "Voronoi_volume_A3": 15.9, "Bader_charge_e": -0.93}, "top_over_its_two_ends_eV": {"r²SCAN": [0.46, 0.37]}, "top_over_the_lowest_form_eV": {"r²SCAN": 0.46}}, {"hop": 4, "between_forms": ["B", "D"], "atoms_that_move_A": [["Pd", 3.95]], "Pd_at_the_top": {"height_A": 0.2, "neighbours_A": {"Mo": [2.35, 2.42, 2.51, 2.61, 2.74, 2.78, 2.89]}, "next_atom_beyond_those_A": 3.11, "Voronoi_volume_A3": 15.8, "Bader_charge_e": -0.93}, "top_over_its_two_ends_eV": {"r²SCAN": [0.41, 0.08]}, "top_over_the_lowest_form_eV": {"r²SCAN": 0.5}}, {"hop": 5, "between_forms": ["G", "E"], "atoms_that_move_A": [["Mo", 2.49], ["Pd", 2.44], ["Mo", 2.09]], "Pd_at_the_top": {"height_A": 0.83, "neighbours_A": {"Mo": [2.55, 2.57, 2.6, 2.61, 2.64, 2.77, 2.84, 3.0, 3.03]}, "next_atom_beyond_those_A": 3.39, "Voronoi_volume_A3": 16.3, "Bader_charge_e": -0.89}, "top_over_its_two_ends_eV": {"r²SCAN": [1.24, 1.52]}, "top_over_the_lowest_form_eV": {"r²SCAN": 2.03}}, {"hop": 6, "between_forms": ["G", "F"], "atoms_that_move_A": [["Mo", 2.86], ["Mo", 2.78], ["Mo", 2.77]], "Mo_at_the_top": {"height_A": 0.81, "neighbours_A": {"Mo": [2.32, 2.48, 2.52, 2.79, 2.93, 2.98], "Pd": [2.65]}, "next_atom_beyond_those_A": 3.04, "Voronoi_volume_A3": 15.7, "Bader_charge_e": -0.0}, "top_over_its_two_ends_eV": {"r²SCAN": [1.43, 1.43]}, "top_over_the_lowest_form_eV": {"r²SCAN": 2.23}}], "lowest_route_along_[001]": {"hops_in_a_repeat": 5, "repeat_A": {"[001]": 12.6, "[1-20]": 0.0}, "highest_hop": 4, "migration_barrier_eV": {"r²SCAN": 0.5, "PBEsol": 0.41, "RPBE": 0.38}}, "lowest_route_along_[1-20]": {"hops_in_a_repeat": 10, "repeat_A": {"[001]": 0.0, "[1-20]": 7.04}, "highest_hop": 6, "migration_barrier_eV": {"r²SCAN": 2.23, "PBEsol": 1.99, "RPBE": 1.94}}}], "result": {"in the perfect crystal": {"carried_in_r²SCAN_by": "Pd in place of Mo, with one Mo vacancy", "activation_energy_eV": {"r²SCAN": 3.94, "PBEsol": 3.74, "RPBE": 3.47}}, "along [001]": {"carried_in_r²SCAN_by": "Pd as an interstitial, or on a site beside an interstitial Mo atom", "activation_energy_eV": {"r²SCAN": 1.87, "PBEsol": 1.94, "RPBE": 1.84}}, "along [1-20]": {"carried_in_r²SCAN_by": "Pd in place of Mo, with one Mo vacancy", "activation_energy_eV": {"r²SCAN": 3.18, "PBEsol": 3.35, "RPBE": 3.0}}, "segregation_energy_eV_negative_if_bound": {"r²SCAN": -1.07, "PBEsol": -0.99, "RPBE": -1.03}, "easiest_top_over_the_lowest_state_in_the_perfect_crystal_eV": {"r²SCAN": 0.8, "PBEsol": 0.95, "RPBE": 0.81}, "easiest_direction_less_the_perfect_crystal_eV": {"r²SCAN": -2.07, "PBEsol": -1.8, "RPBE": -1.63}, "agreement": "The methods agree on the sign. In r²SCAN, PBEsol and RPBE the activation energy is lower along the boundary. They span 0.44 eV, or 21% of the largest.", "with_the_segregation_energy_counted": {"about": "That difference plus the segregation energy is the change in the activation energy of the flux of Pd, while it's dilute and in equilibrium with the perfect crystal. A strongly bound one soon fills its sites, and then gains less.", "easiest_direction_less_the_perfect_crystal_eV": {"r²SCAN": -3.14, "PBEsol": -2.79, "RPBE": -2.66}, "agreement": "The methods agree on the sign. In r²SCAN, PBEsol and RPBE that flux has a lower activation energy along the boundary. They span 0.48 eV, or 15% of the largest."}, "log10_rates": {"about": "The common logarithm of (kT/h) exp(−E/kT), per second, with that activation energy as E. The prefactor is assumed, and entropies and correlation are left out, so it may be off by a few powers of ten.", "at_100_C": {"easiest direction": {"r²SCAN": -12.4, "PBEsol": -13.3, "RPBE": -12.0, "spread": 1.3}, "perfect crystal": {"r²SCAN": -40.3, "PBEsol": -37.6, "RPBE": -34.0, "spread": 6.3}}, "at_400_C": {"easiest direction": {"r²SCAN": -0.9, "PBEsol": -1.4, "RPBE": -0.6, "spread": 0.8}, "perfect crystal": {"r²SCAN": -16.4, "PBEsol": -14.9, "RPBE": -12.8, "spread": 3.6}}}}, "structures": {"of": "Pd as an interstitial, or on a site beside an interstitial Mo atom, at the boundary, relaxed in r²SCAN", "cell_A": [[12.6031, 0.0, 0.0], [0.0, 7.0453, 0.0], [0.0, 0.0, 26.1918]], "boundary_at_z_A": 13.1, "symbols": "Mo Mo Mo Mo Mo Mo Mo Mo Mo Mo Mo Mo Mo Mo Mo Mo Mo Mo Mo Mo Mo Mo Mo Mo Mo Mo Mo Mo Mo Mo Mo Mo Mo Mo Mo Mo Mo Mo Mo Mo Mo Mo Mo Mo Mo Mo Mo Mo Mo Mo Mo Mo Mo Mo Mo Mo Mo Mo Mo Mo Mo Mo Mo Mo Mo Mo Mo Mo Mo Mo Mo Mo Mo Mo Mo Mo Mo Mo Mo Mo Mo Mo Mo Mo Mo Mo Mo Mo Mo Mo Mo Mo Mo Mo Mo Mo Mo Mo Mo Mo Mo Mo Mo Mo Mo Mo Mo Mo Mo Mo Mo Mo Mo Mo Mo Mo Mo Mo Mo Mo Mo Mo Mo Mo Mo Mo Mo Mo Mo Mo Mo Mo Mo Mo Mo Mo Mo Mo Mo Mo Mo Mo Mo Mo Mo Mo Pd", "lowest_form_A": [[9.45, 1.68, 0.0], [4.4, 1.76, 0.13], [6.96, 1.77, 0.29], [11.81, 4.15, 1.01], [2.4, 4.18, 1.03], [8.64, 4.18, 1.04], [5.54, 4.22, 1.05], [0.78, 6.44, 1.41], [10.29, 6.4, 1.43], [3.93, 6.38, 1.48], [7.13, 6.35, 1.51], [11.78, 6.35, 24.68], [2.38, 6.38, 24.72], [8.61, 6.4, 24.76], [5.52, 6.44, 24.79], [0.76, 4.22, 25.15], [10.26, 4.18, 25.15], [3.9, 4.18, 25.16], [7.09, 4.15, 25.18], [11.94, 1.77, 25.9], [1.9, 1.76, 26.06], [11.84, 1.42, 2.26], [2.46, 1.41, 2.36], [8.68, 1.39, 2.44], [5.56, 1.38, 2.48], [0.84, 3.53, 3.01], [10.27, 3.52, 3.02], [4.01, 3.54, 3.06], [7.12, 3.53, 3.08], [11.88, 5.67, 3.63], [2.43, 5.67, 3.68], [8.72, 5.66, 3.7], [5.57, 5.66, 3.73], [0.86, 0.7, 4.37], [10.31, 0.69, 4.39], [4.0, 0.7, 4.44], [7.15, 0.7, 4.45], [11.89, 2.84, 5.07], [2.45, 2.84, 5.11], [8.73, 2.84, 5.14], [5.59, 2.84, 5.18], [0.88, 4.94, 5.77], [10.32, 4.93, 5.76], [4.03, 4.94, 5.83], [7.17, 4.95, 5.84], [11.91, 7.05, 6.44], [2.47, 0.01, 6.5], [8.75, 7.04, 6.52], [5.6, 0.0, 6.57], [0.9, 2.12, 7.17], [10.33, 2.12, 7.17], [4.04, 2.12, 7.25], [7.17, 2.12, 7.26], [11.93, 4.23, 7.83], [2.48, 4.23, 7.88], [8.76, 4.22, 7.92], [5.62, 4.22, 7.98], [0.92, 6.36, 8.56], [10.35, 6.33, 8.53], [4.07, 6.36, 8.65], [7.21, 6.34, 8.68], [11.98, 1.42, 9.18], [2.49, 1.41, 9.34], [8.79, 1.39, 9.31], [5.63, 1.38, 9.41], [0.9, 3.54, 9.95], [10.37, 3.55, 9.96], [4.04, 3.52, 10.04], [7.22, 3.53, 10.07], [11.97, 5.66, 10.55], [2.48, 5.66, 10.6], [8.86, 5.64, 10.73], [5.64, 5.62, 10.84], [0.97, 0.7, 11.56], [10.62, 0.72, 11.13], [4.06, 0.66, 11.66], [7.12, 0.61, 11.61], [11.94, 2.79, 11.95], [2.4, 2.91, 12.05], [8.78, 2.76, 12.01], [5.57, 2.9, 12.09], [0.72, 5.3, 12.77], [10.83, 4.93, 13.0], [3.15, 5.49, 13.1], [8.08, 4.93, 13.2], [5.59, 5.3, 13.42], [0.73, 2.9, 14.1], [10.13, 2.76, 14.18], [3.9, 2.91, 14.14], [6.97, 2.79, 14.24], [11.79, 0.61, 14.59], [2.24, 0.66, 14.54], [8.29, 0.72, 15.06], [5.34, 0.7, 14.63], [0.67, 5.62, 15.36], [10.05, 5.64, 15.47], [3.83, 5.66, 15.59], [6.94, 5.66, 15.64], [11.68, 3.53, 16.12], [2.26, 3.52, 16.15], [8.54, 3.55, 16.24], [5.4, 3.53, 16.24], [0.67, 1.38, 16.78], [10.12, 1.39, 16.88], [3.81, 1.41, 16.85], [6.92, 1.42, 17.01], [11.7, 6.34, 17.52], [2.24, 6.36, 17.54], [8.56, 6.33, 17.66], [5.38, 6.36, 17.63], [0.68, 4.22, 18.22], [10.14, 4.22, 18.27], [3.82, 4.22, 18.31], [6.98, 4.23, 18.36], [11.73, 2.11, 18.93], [2.26, 2.12, 18.94], [8.57, 2.12, 19.02], [5.4, 2.12, 19.02], [0.7, 0.0, 19.62], [10.15, 7.04, 19.67], [3.84, 0.01, 19.69], [7.0, 7.05, 19.75], [11.74, 4.94, 20.35], [2.28, 4.94, 20.36], [8.59, 4.93, 20.43], [5.42, 4.94, 20.42], [0.71, 2.84, 21.01], [10.17, 2.84, 21.05], [3.85, 2.84, 21.08], [7.01, 2.84, 21.13], [11.76, 0.7, 21.74], [2.3, 0.7, 21.76], [8.59, 0.69, 21.8], [5.44, 0.7, 21.82], [0.73, 5.66, 22.46], [10.18, 5.66, 22.49], [3.88, 5.66, 22.51], [7.03, 5.67, 22.56], [11.78, 3.53, 23.11], [2.3, 3.53, 23.14], [8.64, 3.52, 23.17], [5.46, 3.52, 23.18], [0.74, 1.38, 23.72], [10.22, 1.39, 23.76], [3.84, 1.41, 23.83], [7.06, 1.42, 23.94], [9.45, 0.13, 13.1]], "top_of_the_easiest_route_A": [[9.45, 1.68, 0.0], [4.4, 1.76, 0.13], [6.96, 1.77, 0.29], [11.81, 4.15, 1.01], [2.4, 4.18, 1.03], [8.64, 4.18, 1.04], [5.54, 4.22, 1.05], [0.78, 6.44, 1.41], [10.29, 6.4, 1.43], [3.93, 6.38, 1.48], [7.13, 6.35, 1.51], [11.78, 6.35, 24.68], [2.38, 6.38, 24.72], [8.61, 6.4, 24.76], [5.52, 6.44, 24.79], [0.76, 4.22, 25.15], [10.26, 4.18, 25.15], [3.9, 4.18, 25.16], [7.09, 4.15, 25.18], [11.94, 1.77, 25.9], [1.9, 1.76, 26.06], [11.81, 1.43, 2.26], [2.42, 1.42, 2.36], [8.65, 1.4, 2.44], [5.52, 1.4, 2.47], [0.81, 3.54, 3.01], [10.24, 3.54, 3.02], [3.96, 3.55, 3.06], [7.08, 3.54, 3.07], [11.82, 5.68, 3.63], [2.37, 5.68, 3.68], [8.67, 5.67, 3.69], [5.51, 5.67, 3.72], [0.79, 0.72, 4.38], [10.25, 0.71, 4.39], [3.93, 0.72, 4.42], [7.09, 0.71, 4.44], [11.81, 2.86, 5.07], [2.36, 2.86, 5.11], [8.66, 2.86, 5.13], [5.5, 2.86, 5.16], [0.78, 4.96, 5.77], [10.24, 4.96, 5.78], [3.93, 4.97, 5.81], [7.08, 4.97, 5.82], [11.81, 7.08, 6.45], [2.35, 0.03, 6.51], [8.65, 7.08, 6.51], [5.5, 0.03, 6.53], [0.78, 2.15, 7.19], [10.22, 2.15, 7.18], [3.92, 2.15, 7.23], [7.08, 2.15, 7.23], [11.8, 4.26, 7.85], [2.35, 4.25, 7.91], [8.65, 4.25, 7.88], [5.5, 4.26, 7.93], [0.78, 6.37, 8.57], [10.21, 6.39, 8.58], [3.91, 6.38, 8.63], [7.07, 6.39, 8.63], [11.75, 1.45, 9.23], [2.34, 1.41, 9.32], [8.64, 1.45, 9.34], [5.52, 1.44, 9.33], [0.75, 3.59, 9.96], [10.21, 3.57, 9.97], [3.91, 3.59, 10.03], [7.1, 3.56, 10.02], [11.75, 5.69, 10.58], [2.33, 5.63, 10.71], [8.66, 5.69, 10.59], [5.58, 5.69, 10.72], [0.48, 0.76, 11.25], [10.16, 0.73, 11.58], [4.14, 0.72, 11.4], [7.09, 0.72, 11.67], [11.76, 2.89, 12.0], [2.29, 2.85, 11.95], [8.68, 2.91, 12.06], [5.54, 2.92, 12.05], [0.11, 5.26, 13.02], [10.21, 5.33, 12.79], [2.61, 4.79, 13.55], [7.63, 5.39, 12.99], [5.14, 5.34, 13.26], [0.83, 2.74, 14.14], [10.26, 2.9, 14.11], [3.98, 2.71, 14.17], [7.07, 2.91, 14.14], [11.84, 0.59, 14.54], [2.46, 0.68, 15.18], [8.73, 0.63, 14.52], [5.59, 0.65, 14.62], [0.84, 5.6, 15.56], [10.28, 5.61, 15.37], [3.99, 5.61, 15.65], [7.09, 5.63, 15.52], [11.86, 3.5, 16.14], [2.4, 3.49, 16.27], [8.68, 3.5, 16.15], [5.52, 3.5, 16.21], [0.79, 1.37, 16.93], [10.27, 1.36, 16.77], [4.02, 1.38, 17.0], [7.14, 1.37, 16.83], [11.83, 6.32, 17.54], [2.39, 6.28, 17.7], [8.7, 6.34, 17.53], [5.57, 6.32, 17.61], [0.8, 4.19, 18.3], [10.25, 4.2, 18.23], [3.98, 4.19, 18.35], [7.13, 4.2, 18.29], [11.81, 2.09, 18.95], [2.38, 2.09, 19.04], [8.68, 2.1, 18.94], [5.56, 2.09, 19.01], [0.79, -0.02, 19.69], [10.24, 7.03, 19.63], [3.97, -0.02, 19.74], [7.12, 7.03, 19.69], [11.82, 4.93, 20.36], [2.38, 4.91, 20.43], [8.68, 4.92, 20.37], [5.55, 4.92, 20.42], [0.78, 2.82, 21.05], [10.24, 2.82, 21.03], [3.96, 2.81, 21.11], [7.11, 2.82, 21.09], [11.81, 0.68, 21.75], [2.38, 0.68, 21.79], [8.66, 0.68, 21.77], [5.54, 0.68, 21.82], [0.78, 5.64, 22.48], [10.24, 5.64, 22.47], [3.95, 5.65, 22.53], [7.1, 5.66, 22.53], [11.82, 3.52, 23.12], [2.34, 3.51, 23.16], [8.68, 3.52, 23.16], [5.51, 3.51, 23.19], [0.77, 1.37, 23.73], [10.25, 1.38, 23.74], [3.88, 1.4, 23.85], [7.1, 1.41, 23.92], [2.17, 0.23, 12.89]]}, "notes_on_the_results": {"doubts": ["For Pd in place of Mo, with one Mo vacancy, at the boundary: in this narrow cell it can travel through its periodic image, by a closed row of displaced atoms or by leaving a part of itself behind, which is no lone defect's route. Such forms, and the hops whose proposed paths do so, were set aside. ", "For Pd in place of Mo, with one Mo vacancy, at the boundary: its highest hop along [001] moves 3 atoms at once, by 6.5 Å in all, in a cell only 7.0 Å wide, so its barrier may depend on that width.", "For Pd as an interstitial, or on a site beside an interstitial Mo atom, at the boundary: in this narrow cell it can travel through its periodic image, by a closed row of displaced atoms or by leaving a part of itself behind, which is no lone defect's route. Such forms, and the hops whose proposed paths do so, were set aside. ", "For Pd as an interstitial, or on a site beside an interstitial Mo atom, at the boundary: its highest hop along [1-20] moves 3 atoms at once, by 8.4 Å in all, in a cell only 7.0 Å wide, so its barrier may depend on that width."]}, "run_times": ["search for forms and paths on the learned potential PET-MAD, 40 runs (127 to 147 atoms): 2 to 2,639 s each on 8 vCPUs (AMD EPYC, Intel Xeon).", "search for forms and paths on the learned potential PET-MAD, 4 runs (145 to 147 atoms): 2,180 to 6,367 s each on 16 vCPUs (AMD EPYC, Intel Xeon).", "force constants on the learned potential PET-MAD, from which DFT's optimiser starts, 37 runs (145 to 147 atoms): 30 to 376 s each on 8 vCPUs (AMD EPYC, Intel Xeon).", "r²SCAN relaxations of forms, paths and saddles in the DFT code, 46 runs (145 to 147 atoms): 10 to 310 s each on one H100.", "r²SCAN single point, with a search for lower electronic states, in the DFT code, 31 runs (127 to 147 atoms): 35 to 75 s each on one H100.", "PBEsol stresses of the perfect crystal, for its lattice, in the DFT code (1 atoms): 5 s on 16 vCPUs (AMD EPYC).", "PBEsol single point, with a search for lower electronic states, in the DFT code, 15 runs (127 to 147 atoms): 23 to 32 s each on one H100.", "RPBE stresses of the perfect crystal, for its lattice, in the DFT code (1 atoms): 4 s on 16 vCPUs (AMD EPYC).", "RPBE single point, with a search for lower electronic states, in the DFT code, 15 runs (127 to 147 atoms): 17 to 31 s each on one H100.", "r²SCAN single point, with a search for lower electronic states, in the DFT code (146 atoms): 46 s on one H200.", "r²SCAN relaxations of forms, paths and saddles in the DFT code, 5 runs (127 to 128 atoms): 421 to 1,710 s each on 8 vCPUs (AMD EPYC 9755).", "r²SCAN single point, with a search for lower electronic states, in the DFT code (128 atoms): 265 s on 16 vCPUs (AMD EPYC).", "PBEsol single point, with a search for lower electronic states, in the DFT code (128 atoms): 26 s on one H200.", "RPBE single point, with a search for lower electronic states, in the DFT code (128 atoms): 15 s on one H200."]}